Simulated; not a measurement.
{"formula": "ZnGa2SiAs4", "space_group": "I-42m", "property": "refractive index and optical absorption", "method": {"name": "r²SCAN by independent particles, moved to HSE06's gap, without excitons, local fields, phonons or spin–orbit coupling", "program": "dft", "known_error": "In our tests on 54 crystals with direct gaps over 1.2 eV, it missed the refractive index measured below the gap by 3% on average, while Abbe numbers were about a quarter too high, and absorption near the edge was often only half the measured."}, "notes": ["The onsets share the error of HSE06's gap. In our tests on 150 semiconductors to which it gave 1 to 4 eV, HSE06 missed the measured gap by 0.3 eV on average, and was up to about 1 eV too narrow in ionic ones.", "The remaining notes are on the crystal's structure and ground state.", "The gap in r²SCAN is typically 20 to 30% too narrow, by our tests."], "caution": "Some of these results are doubtful; see the notes after them.", "structure": {"cell": {"a": 5.638, "c": 11.122}, "sites": [["Zn", "2a", 0, 0, 0], ["Ga", "4d", 0, 0.5, 0.25], ["Si", "2b", 0, 0, 0.5], ["As", "8i", 0.2435, 0.2435, 0.3781]], "relaxed_in": "r²SCAN", "starting_structure": "a calculated one from the Alexandria database"}, "values": {"refractive_index_at_long_wavelengths": 3.23, "electronic_permittivity": 10.4, "refractive_index_at_589_nm": 3.75, "refractive_index_at_589_nm_by_polarisation": {"across c": 3.73, "along c": 3.78}, "birefringence_at_long_wavelengths": 0.014, "birefringence_at_589_nm": 0.051, "abbe_number": null, "onset_of_direct_absorption_at_1_per_μm_eV": 1.78, "onset_above_band_gap_eV": 0.09, "onset_of_direct_absorption_at_10_per_μm_eV": 2.69, "direct_absorption_at_589_nm_per_μm": 2.9, "efficiency_of_an_ideal_solar_cell_0.5_μm_thick_by_direct_absorption_percent": 25.5}, "ground_state": {"method": "r²SCAN", "program": "dft", "energy_above_hull_meV_per_atom": 1, "magnetic_order": "none"}, "notes_on_the_results": {"notes": ["Every transition is moved up by 0.40 eV, which makes the least direct gap 1.69 eV, as in HSE06. That is also its band gap.", "The transition across r²SCAN's least direct gap, at Γ, is allowed: its Kane energy 2|p|²/m is 5.4 eV, as a mean over polarisations (0.00 across c and 16 along c). Another strong transition lies only 0.06 eV higher, and isn't counted.", "The polarisations' onsets lie close together: their spread, from where one reaches 1 per μm to where all do, is 0.06 eV.", "Up to 9 eV, the mean ε₂, smoothed, has a peak of 20 at 4.9 eV.", "Light of 589 nm lies above the direct gap, so the index there is the real part of a complex one, which we haven't tested and which can change fast with the wavelength. The mean index rises by 0.4581 from 656 to 486 nm, for an Abbe number of 6.0, which doesn't count, since the crystal absorbs at or near those wavelengths.", "Sunlight (AM1.5G) offers 22.9 mA/cm² above the band gap of 1.69 eV, of which a film 500 nm thick on a mirror, with no reflection at its front, absorbs 20.0. With only the radiative loss of a perfect absorber with that gap, a film's efficiency would be 25.5%.", "Spin–orbit coupling, which is left out, narrows the band gap by 0.08 eV, and may move the onsets by as much."]}, "run_times": {"this_property": ["HSE06 single point with band energies (8 atoms, 5×5×5 k-mesh, bands at 3 k-points): 89 s on 16 vCPUs (AMD EPYC).", "r²SCAN single point with independent-particle optics, 2 runs (8 atoms, 5×5×5 k-mesh): 19 s (1 k-point for the optics, 13 empty bands) and 2.1 min (34 empty bands) on 4 vCPUs (AMD EPYC).", "Together these used 33 vCPU-minutes."]}}